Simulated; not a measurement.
{"material": "amorphous Al₀.₇Si₀.₃N₁.₁ on 4H-SiC", "family": "amorphous insulators on GaN and silicon carbide", "design": {"channel": "4H-SiC", "host": "Al", "guest": "Si", "share": 0.3, "nitrogen": 1}, "what": "one periodic stack of partly crystallised Al₀.₇Si₀.₃N₁.₁ and 4H-SiC(0001), with two interfaces", "formula": "Al42C120H24N74Si138", "method": "Quenched from the melt with the learned potential PET-MAD, and partly relaxed in r²SCAN with the channel's inner planes held. The barriers use this stack's line-up, HSE06 edges for the channel, and dielectric-dependent PBE0 edges for the vibrating glass. The channel is two mirrored halves, whose backs are capped with hydrogen and face each other across a gap.", "check_against_measurements": {"summary": "Barriers for holes were compared with 18 photoemission values from three groups, mostly of simple oxides on GaN. A change of insulator within one group's values was 0.63 eV off, against 1.03 eV for predicting no change, but among the metal oxides alone it was hardly better than predicting no change. Barriers for electrons failed the same check (1.6 eV off, no better than no change), and oxynitrides, the interface's own dipole and the other properties are unchecked.", "properties": {"barrier for holes": {"bar": "missed, with an error in a change of 0.63 eV, where 0.5 was allowed and predicting no change gives 1.03", "least_change_taken_as_resolved": "0.65 eV"}}, "failed": {"barrier for electrons": "an error in a change of 1.63 eV, against a bar of 0.50 and 1.60 for predicting no change"}}, "known_limit": "Against 12 measured cases on GaN and SiC, ten of this method's conduction edges were within about 0.8 eV, as often high as low. MgO's was about 3 eV too low, and that of an oxide of Al and Ti 1.5 eV too high. So a change in the barrier for electrons between insulators was no better than predicting none.", "caveats": ["By our own rule, a cell is partly crystallised if its cations' strongest Bragg peak is over half a perfect crystal's. Glassy ones have 0.15 to 0.4 of it, and some lie between.", "The hybrid's gaps of these glasses can miss those of real films by about 2 eV either way. Silica's is 9.9 eV against a measured 8.9 (Afanas'ev and Stesmans, 2000), and MgO's barriers on GaN are 2.3 eV for holes and 0.1 for electrons, against a measured 1.2 and 2.8 (Supardan and colleagues, 2019)."], "quench_ps": 13.8, "partly_crystallised": true, "strongest_bragg_peak_of_the_cations": 0.58, "barriers_ev": {"electrons": 1.096, "holes": -0.018}, "r2scan_gap_at_one_k_point_ev": 1.192, "largest_force_left_ev_angstrom": 0.033, "structure_from_learned_potential": {"lattice_angstrom": [[9.228, 5.328, 0.0], [-9.228, 5.328, 0.0], [0.0, 0.0, 44.972]], "sites_fractional": [["Si", 0.009, 0.5081, 0.6092], ["Si", 0.1775, 0.8456, 0.6114], ["Si", 0.0069, 0.0101, 0.6094], ["Si", 0.1751, 0.3418, 0.6086], ["Si", 0.3426, 0.6789, 0.6094], ["Si", 0.3426, 0.1775, 0.6102], ["Si", 0.509, 0.5104, 0.6085], ["Si", 0.6788, 0.8444, 0.6101], ["Si", 0.5095, 0.0155, 0.6103], ["Si", 0.6746, 0.3427, 0.609], ["Si", 0.841, 0.6786, 0.6085], ["Si", 0.8432, 0.1749, 0.6097], ["C", 0.174, 0.6757, 0.5957], ["C", 0.3401, 0.0101, 0.5958], ["C", 0.1746, 0.1747, 0.5959], ["C", 0.3405, 0.5091, 0.5956], ["C", 0.5096, 0.8452, 0.5966], ["C", 0.5077, 0.3422, 0.595], ["C", 0.6735, 0.675, 0.5947], ["C", 0.8405, 0.0085, 0.5948], ["C", 0.6765, 0.1768, 0.5957], ["C", 0.841, 0.5092, 0.5958], ["C", 0.0089, 0.8433, 0.596], ["C", 0.0084, 0.3415, 0.595], ["Si", 0.1679, 0.6683, 0.5537], ["Si", 0.3339, 0.0014, 0.5538], ["Si", 0.1678, 0.1676, 0.5535], ["Si", 0.3341, 0.5014, 0.5533], ["Si", 0.5016, 0.8356, 0.554], ["Si", 0.5012, 0.3345, 0.5532], ["Si", 0.6676, 0.6678, 0.5531], ["Si", 0.834, 0.0012, 0.5533], ["Si", 0.6681, 0.168, 0.5536], ["Si", 0.8344, 0.5013, 0.5534], ["Si", 0.0018, 0.8351, 0.5537], ["Si", 0.0014, 0.3346, 0.5532], ["C", 0.1667, 0.5, 0.5395], ["C", 0.3333, 0.8333, 0.5395], ["C", 0.1667, 1.0, 0.5395], ["C", 0.3333, 0.3333, 0.5395], ["C", 0.5, 0.6667, 0.5395], ["C", 0.5, 0.1667, 0.5395], ["C", 0.6667, 0.5, 0.5395], ["C", 0.8333, 0.8333, 0.5395], ["C", 0.6667, 1.0, 0.5395], ["C", 0.8333, 0.3333, 0.5395], ["C", 0.0, 0.6667, 0.5395], ["C", 0.0, 0.1667, 0.5395], ["Si", 0.1667, 0.5, 0.4974], ["Si", 0.3333, 0.8333, 0.4974], ["Si", 0.1667, 1.0, 0.4974], ["Si", 0.3333, 0.3333, 0.4974], ["Si", 0.5, 0.6667, 0.4974], ["Si", 0.5, 0.1667, 0.4974], ["Si", 0.6667, 0.5, 0.4974], ["Si", 0.8333, 0.8333, 0.4974], ["Si", 0.6667, 1.0, 0.4974], ["Si", 0.8333, 0.3333, 0.4974], ["Si", 0.0, 0.6667, 0.4974], ["Si", 0.0, 0.1667, 0.4974], ["C", 0.1667, 0.6667, 0.4834], ["C", 0.3333, 0.0, 0.4834], ["C", 0.1667, 0.1667, 0.4834], ["C", 0.3333, 0.5, 0.4834], ["C", 0.5, 0.8333, 0.4834], ["C", 0.5, 0.3333, 0.4834], ["C", 0.6667, 0.6667, 0.4834], ["C", 0.8333, 0.0, 0.4834], ["C", 0.6667, 0.1667, 0.4834], ["C", 0.8333, 0.5, 0.4834], ["C", 0.0, 0.8333, 0.4834], ["C", 0.0, 0.3333, 0.4834], ["Si", 0.1667, 0.6667, 0.4414], ["Si", 0.3333, 0.0, 0.4414], ["Si", 0.1667, 0.1667, 0.4414], ["Si", 0.3333, 0.5, 0.4414], ["Si", 0.5, 0.8333, 0.4414], ["Si", 0.5, 0.3333, 0.4414], ["Si", 0.6667, 0.6667, 0.4414], ["Si", 0.8333, 0.0, 0.4414], ["Si", 0.6667, 0.1667, 0.4414], ["Si", 0.8333, 0.5, 0.4414], ["Si", 0.0, 0.8333, 0.4414], ["Si", 0.0, 0.3333, 0.4414], ["C", 1.0, 0.5, 0.4275], ["C", 0.1667, 0.8333, 0.4275], ["C", 0.0, 0.0, 0.4275], ["C", 0.1667, 0.3333, 0.4275], ["C", 0.3333, 0.6667, 0.4275], ["C", 0.3333, 0.1667, 0.4275], ["C", 0.5, 0.5, 0.4275], ["C", 0.6667, 0.8333, 0.4275], ["C", 0.5, 1.0, 0.4275], ["C", 0.6667, 0.3333, 0.4275], ["C", 0.8333, 0.6667, 0.4275], ["C", 0.8333, 0.1667, 0.4275], ["Si", 1.0, 0.5, 0.3854], ["Si", 0.1667, 0.8333, 0.3854], ["Si", 0.0, 0.0, 0.3854], ["Si", 0.1667, 0.3333, 0.3854], ["Si", 0.3333, 0.6667, 0.3854], ["Si", 0.3333, 0.1667, 0.3854], ["Si", 0.5, 0.5, 0.3854], ["Si", 0.6667, 0.8333, 0.3854], ["Si", 0.5, 1.0, 0.3854], ["Si", 0.6667, 0.3333, 0.3854], ["Si", 0.8333, 0.6667, 0.3854], ["Si", 0.8333, 0.1667, 0.3854], ["C", 0.1667, 0.6667, 0.3714], ["C", 0.3333, 0.0, 0.3714], ["C", 0.1667, 0.1667, 0.3714], ["C", 0.3333, 0.5, 0.3714], ["C", 0.5, 0.8333, 0.3714], ["C", 0.5, 0.3333, 0.3714], ["C", 0.6667, 0.6667, 0.3714], ["C", 0.8333, 0.0, 0.3714], ["C", 0.6667, 0.1667, 0.3714], ["C", 0.8333, 0.5, 0.3714], ["C", 0.0, 0.8333, 0.3714], ["C", 0.0, 0.3333, 0.3714], ["H", 0.1667, 0.6667, 0.3476], ["H", 0.3333, 0.0, 0.3476], ["H", 0.1667, 0.1667, 0.3476], ["H", 0.3333, 0.5, 0.3476], ["H", 0.5, 0.8333, 0.3476], ["H", 0.5, 0.3333, 0.3476], ["H", 0.6667, 0.6667, 0.3476], ["H", 0.8333, 0.0, 0.3476], ["H", 0.6667, 0.1667, 0.3476], ["H", 0.8333, 0.5, 0.3476], ["H", 0.0, 0.8333, 0.3476], ["H", 0.0, 0.3333, 0.3476], ["Si", 0.9938, 0.5017, 0.9993], ["Si", 0.1663, 0.8325, 0.999], ["Si", 0.9892, 0.9903, 0.9938], ["Si", 0.163, 0.323, 0.9962], ["Si", 0.3185, 0.6612, 0.9988], ["Si", 0.3292, 0.1595, 0.0013], ["Si", 0.4914, 0.4932, 0.0011], ["Si", 0.6598, 0.8196, 0.9979], ["Si", 0.4972, 0.9952, 0.0076], ["Si", 0.6606, 0.329, 0.0048], ["Si", 0.822, 0.6557, 0.9974], ["Si", 0.8211, 0.1569, 0.9973], ["C", 0.1601, 0.6651, 0.0146], ["C", 0.3301, 0.9957, 0.0151], ["C", 0.1589, 0.1578, 0.0122], ["C", 0.3246, 0.4954, 0.013], ["C", 0.4937, 0.8255, 0.0124], ["C", 0.4917, 0.3285, 0.0156], ["C", 0.6603, 0.6586, 0.0141], ["C", 0.8262, 0.9929, 0.0119], ["C", 0.6624, 0.1612, 0.0161], ["C", 0.829, 0.498, 0.0154], ["C", 0.9939, 0.8272, 0.0107], ["C", 0.995, 0.3285, 0.01], ["Si", 0.1649, 0.666, 0.056], ["Si", 0.3321, 0.9994, 0.0573], ["Si", 0.1641, 0.165, 0.0549], ["Si", 0.3309, 0.4986, 0.0554], ["Si", 0.4994, 0.8312, 0.0562], ["Si", 0.4982, 0.3334, 0.0569], ["Si", 0.6665, 0.6657, 0.0558], ["Si", 0.8331, 0.9988, 0.0545], ["Si", 0.667, 0.1659, 0.0576], ["Si", 0.8337, 0.5013, 0.0565], ["Si", 0.9981, 0.832, 0.0543], ["Si", 0.9997, 0.3321, 0.0544], ["C", 0.1667, 0.5, 0.0699], ["C", 0.3333, 0.8333, 0.0699], ["C", 0.1667, 1.0, 0.0699], ["C", 0.3333, 0.3333, 0.0699], ["C", 0.5, 0.6667, 0.0699], ["C", 0.5, 0.1667, 0.0699], ["C", 0.6667, 0.5, 0.0699], ["C", 0.8333, 0.8333, 0.0699], ["C", 0.6667, 1.0, 0.0699], ["C", 0.8333, 0.3333, 0.0699], ["C", 0.0, 0.6667, 0.0699], ["C", 0.0, 0.1667, 0.0699], ["Si", 0.1667, 0.5, 0.112], ["Si", 0.3333, 0.8333, 0.112], ["Si", 0.1667, 1.0, 0.112], ["Si", 0.3333, 0.3333, 0.112], ["Si", 0.5, 0.6667, 0.112], ["Si", 0.5, 0.1667, 0.112], ["Si", 0.6667, 0.5, 0.112], ["Si", 0.8333, 0.8333, 0.112], ["Si", 0.6667, 1.0, 0.112], ["Si", 0.8333, 0.3333, 0.112], ["Si", 0.0, 0.6667, 0.112], ["Si", 0.0, 0.1667, 0.112], ["C", 0.1667, 0.6667, 0.126], ["C", 0.3333, 0.0, 0.126], ["C", 0.1667, 0.1667, 0.126], ["C", 0.3333, 0.5, 0.126], ["C", 0.5, 0.8333, 0.126], ["C", 0.5, 0.3333, 0.126], ["C", 0.6667, 0.6667, 0.126], ["C", 0.8333, 0.0, 0.126], ["C", 0.6667, 0.1667, 0.126], ["C", 0.8333, 0.5, 0.126], ["C", 0.0, 0.8333, 0.126], ["C", 0.0, 0.3333, 0.126], ["Si", 0.1667, 0.6667, 0.168], ["Si", 0.3333, 0.0, 0.168], ["Si", 0.1667, 0.1667, 0.168], ["Si", 0.3333, 0.5, 0.168], ["Si", 0.5, 0.8333, 0.168], ["Si", 0.5, 0.3333, 0.168], ["Si", 0.6667, 0.6667, 0.168], ["Si", 0.8333, 0.0, 0.168], ["Si", 0.6667, 0.1667, 0.168], ["Si", 0.8333, 0.5, 0.168], ["Si", 0.0, 0.8333, 0.168], ["Si", 0.0, 0.3333, 0.168], ["C", 1.0, 0.5, 0.1818], ["C", 0.1667, 0.8333, 0.1818], ["C", 0.0, 0.0, 0.1818], ["C", 0.1667, 0.3333, 0.1818], ["C", 0.3333, 0.6667, 0.1818], ["C", 0.3333, 0.1667, 0.1818], ["C", 0.5, 0.5, 0.1818], ["C", 0.6667, 0.8333, 0.1818], ["C", 0.5, 1.0, 0.1818], ["C", 0.6667, 0.3333, 0.1818], ["C", 0.8333, 0.6667, 0.1818], ["C", 0.8333, 0.1667, 0.1818], ["Si", 1.0, 0.5, 0.2239], ["Si", 0.1667, 0.8333, 0.2239], ["Si", 0.0, 0.0, 0.2239], ["Si", 0.1667, 0.3333, 0.2239], ["Si", 0.3333, 0.6667, 0.2239], ["Si", 0.3333, 0.1667, 0.2239], ["Si", 0.5, 0.5, 0.2239], ["Si", 0.6667, 0.8333, 0.2239], ["Si", 0.5, 1.0, 0.2239], ["Si", 0.6667, 0.3333, 0.2239], ["Si", 0.8333, 0.6667, 0.2239], ["Si", 0.8333, 0.1667, 0.2239], ["C", 0.1667, 0.6667, 0.238], ["C", 0.3333, 0.0, 0.238], ["C", 0.1667, 0.1667, 0.238], ["C", 0.3333, 0.5, 0.238], ["C", 0.5, 0.8333, 0.238], ["C", 0.5, 0.3333, 0.238], ["C", 0.6667, 0.6667, 0.238], ["C", 0.8333, 0.0, 0.238], ["C", 0.6667, 0.1667, 0.238], ["C", 0.8333, 0.5, 0.238], ["C", 0.0, 0.8333, 0.238], ["C", 0.0, 0.3333, 0.238], ["H", 0.1667, 0.6667, 0.2618], ["H", 0.3333, 0.0, 0.2618], ["H", 0.1667, 0.1667, 0.2618], ["H", 0.3333, 0.5, 0.2618], ["H", 0.5, 0.8333, 0.2618], ["H", 0.5, 0.3333, 0.2618], ["H", 0.6667, 0.6667, 0.2618], ["H", 0.8333, 0.0, 0.2618], ["H", 0.6667, 0.1667, 0.2618], ["H", 0.8333, 0.5, 0.2618], ["H", 0.0, 0.8333, 0.2618], ["H", 0.0, 0.3333, 0.2618], ["N", 0.8408, 0.3402, 0.7057], ["Al", 0.2464, 0.1398, 0.8881], ["Al", 0.9188, 0.897, 0.7782], ["Si", 0.0229, 0.6691, 0.7795], ["N", 0.5868, 0.6109, 0.9075], ["N", 0.2105, 0.3918, 0.7547], ["N", 0.6926, 0.8348, 0.648], ["N", 0.0653, 0.1188, 0.8981], ["N", 0.7215, 0.1722, 0.8711], ["N", 0.9655, 0.9831, 0.9563], ["N", 0.6608, 0.0075, 0.7345], ["N", 0.4111, 0.431, 0.8546], ["N", 0.2472, 0.1084, 0.8475], ["Si", 0.354, 0.3519, 0.6634], ["Si", 0.9723, 0.6796, 0.884], ["N", 0.0779, 0.9691, 0.8019], ["Al", 0.3785, 0.4258, 0.7772], ["N", 0.741, 0.9591, 0.9038], ["N", 0.2795, 0.4797, 0.906], ["Al", 0.1863, 0.5228, 0.6649], ["Al", 0.1475, 0.517, 0.8869], ["N", 0.6981, 0.3687, 0.7618], ["Si", 0.5059, 0.8452, 0.7234], ["Al", 0.1669, 0.9186, 0.8291], ["N", 0.8902, 0.0452, 0.8411], ["Al", 0.0773, 0.11, 0.8285], ["Al", 0.6809, 0.5186, 0.664], ["N", 0.1879, 0.7796, 0.7991], ["Si", 0.3581, 0.3032, 0.9469], ["N", 0.1747, 0.5178, 0.705], ["Si", 0.5096, 0.1857, 0.6642], ["Al", 0.1785, 0.846, 0.7084], ["N", 0.0384, 0.0856, 0.7578], ["Al", 0.5278, 0.5493, 0.7167], ["Si", 0.3314, 0.0103, 0.9415], ["N", 0.4127, 0.7566, 0.7571], ["Al", 0.719, 0.0371, 0.7753], ["Al", 0.0392, 0.0326, 0.7186], ["N", 0.6934, 0.5331, 0.7045], ["N", 0.8687, 0.5015, 0.8688], ["Al", 0.8408, 0.3353, 0.6644], ["N", 0.351, 0.6855, 0.6485], ["N", 0.7352, 0.8724, 0.788], ["N", 0.987, 0.5369, 0.9615], ["Al", 0.6783, 0.3564, 0.7197], ["N", 0.0504, 0.558, 0.755], ["Al", 0.8932, 0.1144, 0.8794], ["N", 0.9944, 0.0173, 0.6478], ["Al", 0.59, 0.0069, 0.897], ["N", 0.4776, 0.4848, 0.9612], ["Si", 0.8064, 0.4702, 0.9491], ["N", 0.9856, 0.3267, 0.8942], ["Al", 0.5217, 0.6972, 0.6647], ["N", 0.8462, 0.6883, 0.648], ["N", 0.5242, 0.2053, 0.7012], ["Si", 0.833, 0.341, 0.8874], ["N", 0.2866, 0.6517, 0.9611], ["Al", 0.411, 0.272, 0.8318], ["N", 0.3625, 0.3867, 0.6993], ["Al", 0.0976, 0.63, 0.8314], ["N", 0.7782, 0.1316, 0.96], ["N", 0.6528, 0.7719, 0.8495], ["Al", 0.5545, 0.5932, 0.8329], ["N", 0.4476, 0.9623, 0.8676], ["Al", 0.7625, 0.4582, 0.8327], ["Al", 0.1087, 0.2875, 0.9176], ["Si", 0.8516, 0.858, 0.664], ["N", 0.6686, 0.5363, 0.8146], ["N", 0.8968, 0.7151, 0.7618], ["Al", 0.2627, 0.4586, 0.83], ["Si", 0.6373, 0.6336, 0.9445], ["N", 0.5024, 0.0341, 0.6481], ["Al", 0.7034, 0.5468, 0.7753], ["N", 0.0114, 0.6792, 0.7016], ["N", 0.9294, 0.5276, 0.8063], ["N", 0.5082, 0.5126, 0.6481], ["N", 0.7813, 0.6156, 0.9585], ["Al", 0.862, 0.7002, 0.7188], ["N", 0.1304, 0.6725, 0.907], ["Al", 0.327, 0.5254, 0.9452], ["Si", 0.0651, 0.2472, 0.7746], ["Al", 0.8811, 0.3939, 0.7747], ["N", 0.1898, 0.5534, 0.8487], ["N", 0.9019, 0.7796, 0.8975], ["N", 0.3424, 0.1529, 0.9633], ["Al", 0.2215, 0.0774, 0.7708], ["N", 0.4142, 0.0481, 0.7674], ["Si", 0.5825, 0.0949, 0.8442], ["Al", 0.5332, 0.2301, 0.7851], ["N", 0.5096, 0.0488, 0.9332], ["Al", 0.8375, 0.1732, 0.7235], ["N", 0.8681, 0.1934, 0.6477], ["N", 0.6503, 0.7893, 0.9603], ["Al", 0.4059, 0.0613, 0.7261], ["N", 0.5528, 0.56, 0.7566], ["N", 0.2027, 0.0087, 0.7262], ["N", 0.4148, 0.5747, 0.8044], ["Al", 0.2614, 0.8603, 0.8835], ["N", 0.2052, 0.8493, 0.9612], ["N", 0.199, 0.3243, 0.9571], ["Al", 0.3595, 0.8619, 0.6639], ["N", 0.6753, 0.3441, 0.6488], ["N", 0.7579, 0.3467, 0.9201], ["N", 0.3742, 0.259, 0.7886], ["Al", 0.2349, 0.5783, 0.7471], ["Al", 0.7262, 0.7824, 0.8872], ["N", 0.8888, 0.8664, 0.7006], ["N", 0.3667, 0.2069, 0.6488], ["Al", 0.0119, 0.681, 0.6612], ["Al", 0.0068, 0.5148, 0.7152], ["N", 0.1026, 0.7754, 0.8566], ["Si", 0.4267, 0.4644, 0.8928], ["N", 0.3693, 0.8802, 0.7056], ["N", 0.6142, 0.0009, 0.8137], ["N", 0.0153, 0.185, 0.7007], ["Al", 0.5428, 0.7069, 0.7775], ["N", 0.5792, 0.2438, 0.8273], ["Si", 0.1492, 0.6764, 0.946], ["N", 0.1825, 0.8363, 0.6497], ["N", 0.182, 0.3389, 0.6489], ["N", 0.3851, 0.302, 0.9101], ["Al", 0.0276, 0.9467, 0.9198], ["Al", 0.1904, 0.3546, 0.7143], ["Si", 0.007, 0.1756, 0.6624], ["Si", 0.6702, 0.1976, 0.9452], ["N", 0.1333, 0.2858, 0.8098], ["N", 0.2295, 0.982, 0.9099], ["N", 0.6712, 0.3247, 0.9683], ["N", 0.8912, 0.2278, 0.7662], ["Al", 0.7878, 0.9717, 0.9442], ["Al", 0.3791, 0.8763, 0.7841], ["N", 0.0096, 0.5084, 0.6486], ["Si", 0.7264, 0.9182, 0.8271], ["N", 0.5239, 0.7158, 0.7043]]}, "structure_after_r2scan": {"lattice_angstrom": [[9.228, 5.328, 0.0], [-9.228, 5.328, 0.0], [0.0, 0.0, 44.972]], "sites_fractional": [["Si", 0.0074, 0.5052, 0.6093], ["Si", 0.1762, 0.8425, 0.6116], ["Si", 0.0054, 0.0074, 0.6095], ["Si", 0.1735, 0.3388, 0.6087], ["Si", 0.3414, 0.676, 0.6095], ["Si", 0.3414, 0.1749, 0.6103], ["Si", 0.5075, 0.5076, 0.6086], ["Si", 0.6776, 0.8416, 0.6103], ["Si", 0.5079, 0.0126, 0.6104], ["Si", 0.6729, 0.3396, 0.6091], ["Si", 0.8395, 0.6759, 0.6086], ["Si", 0.8419, 0.1722, 0.6099], ["C", 0.1729, 0.6733, 0.5958], ["C", 0.3388, 0.0075, 0.5959], ["C", 0.1734, 0.1723, 0.5959], ["C", 0.3393, 0.5066, 0.5957], ["C", 0.5085, 0.8427, 0.5967], ["C", 0.5066, 0.3399, 0.5951], ["C", 0.6722, 0.6726, 0.5948], ["C", 0.8394, 0.0063, 0.5949], ["C", 0.6753, 0.1743, 0.5958], ["C", 0.8396, 0.5067, 0.596], ["C", 0.0077, 0.8409, 0.5962], ["C", 0.0071, 0.3392, 0.5951], ["Si", 0.1677, 0.6678, 0.5537], ["Si", 0.3335, 0.001, 0.5539], ["Si", 0.1676, 0.1671, 0.5536], ["Si", 0.3339, 0.501, 0.5534], ["Si", 0.5016, 0.8353, 0.554], ["Si", 0.5012, 0.3342, 0.5533], ["Si", 0.6674, 0.6674, 0.5532], ["Si", 0.8337, 0.0008, 0.5534], ["Si", 0.668, 0.1675, 0.5536], ["Si", 0.8341, 0.501, 0.5535], ["Si", 0.0017, 0.8348, 0.5538], ["Si", 0.0013, 0.3343, 0.5533], ["C", 0.1667, 0.5, 0.5395], ["C", 0.3333, 0.8333, 0.5395], ["C", 0.1667, 1.0, 0.5395], ["C", 0.3333, 0.3333, 0.5395], ["C", 0.5, 0.6667, 0.5395], ["C", 0.5, 0.1667, 0.5395], ["C", 0.6667, 0.5, 0.5395], ["C", 0.8333, 0.8333, 0.5395], ["C", 0.6667, 1.0, 0.5395], ["C", 0.8333, 0.3333, 0.5395], ["C", 0.0, 0.6667, 0.5395], ["C", 0.0, 0.1667, 0.5395], ["Si", 0.1667, 0.5, 0.4974], ["Si", 0.3333, 0.8333, 0.4974], ["Si", 0.1667, 1.0, 0.4974], ["Si", 0.3333, 0.3333, 0.4974], ["Si", 0.5, 0.6667, 0.4974], ["Si", 0.5, 0.1667, 0.4974], ["Si", 0.6667, 0.5, 0.4974], ["Si", 0.8333, 0.8333, 0.4974], ["Si", 0.6667, 1.0, 0.4974], ["Si", 0.8333, 0.3333, 0.4974], ["Si", 0.0, 0.6667, 0.4974], ["Si", 0.0, 0.1667, 0.4974], ["C", 0.1667, 0.6667, 0.4834], ["C", 0.3333, 0.0, 0.4834], ["C", 0.1667, 0.1667, 0.4834], ["C", 0.3333, 0.5, 0.4834], ["C", 0.5, 0.8333, 0.4834], ["C", 0.5, 0.3333, 0.4834], ["C", 0.6667, 0.6667, 0.4834], ["C", 0.8333, 0.0, 0.4834], ["C", 0.6667, 0.1667, 0.4834], ["C", 0.8333, 0.5, 0.4834], ["C", 0.0, 0.8333, 0.4834], ["C", 0.0, 0.3333, 0.4834], ["Si", 0.1667, 0.6667, 0.4414], ["Si", 0.3333, 0.0, 0.4414], ["Si", 0.1667, 0.1667, 0.4414], ["Si", 0.3333, 0.5, 0.4414], ["Si", 0.5, 0.8333, 0.4414], ["Si", 0.5, 0.3333, 0.4414], ["Si", 0.6667, 0.6667, 0.4414], ["Si", 0.8333, 0.0, 0.4414], ["Si", 0.6667, 0.1667, 0.4414], ["Si", 0.8333, 0.5, 0.4414], ["Si", 0.0, 0.8333, 0.4414], ["Si", 0.0, 0.3333, 0.4414], ["C", 1.0, 0.5, 0.4275], ["C", 0.1667, 0.8333, 0.4275], ["C", 0.0, 0.0, 0.4275], ["C", 0.1667, 0.3333, 0.4275], ["C", 0.3333, 0.6667, 0.4275], ["C", 0.3333, 0.1667, 0.4275], ["C", 0.5, 0.5, 0.4275], ["C", 0.6667, 0.8333, 0.4275], ["C", 0.5, 1.0, 0.4275], ["C", 0.6667, 0.3333, 0.4275], ["C", 0.8333, 0.6667, 0.4275], ["C", 0.8333, 0.1667, 0.4275], ["Si", 1.0, 0.5, 0.3854], ["Si", 0.1667, 0.8333, 0.3854], ["Si", 0.0, 0.0, 0.3854], ["Si", 0.1667, 0.3333, 0.3854], ["Si", 0.3333, 0.6667, 0.3854], ["Si", 0.3333, 0.1667, 0.3854], ["Si", 0.5, 0.5, 0.3854], ["Si", 0.6667, 0.8333, 0.3854], ["Si", 0.5, 1.0, 0.3854], ["Si", 0.6667, 0.3333, 0.3854], ["Si", 0.8333, 0.6667, 0.3854], ["Si", 0.8333, 0.1667, 0.3854], ["C", 0.1667, 0.6667, 0.3714], ["C", 0.3333, 0.0, 0.3714], ["C", 0.1667, 0.1667, 0.3714], ["C", 0.3333, 0.5, 0.3714], ["C", 0.5, 0.8333, 0.3714], ["C", 0.5, 0.3333, 0.3714], ["C", 0.6667, 0.6667, 0.3714], ["C", 0.8333, 0.0, 0.3714], ["C", 0.6667, 0.1667, 0.3714], ["C", 0.8333, 0.5, 0.3714], ["C", 0.0, 0.8333, 0.3714], ["C", 0.0, 0.3333, 0.3714], ["H", 0.1667, 0.6667, 0.3476], ["H", 0.3333, 0.0, 0.3476], ["H", 0.1667, 0.1667, 0.3476], ["H", 0.3333, 0.5, 0.3476], ["H", 0.5, 0.8333, 0.3476], ["H", 0.5, 0.3333, 0.3476], ["H", 0.6667, 0.6667, 0.3476], ["H", 0.8333, 0.0, 0.3476], ["H", 0.6667, 0.1667, 0.3476], ["H", 0.8333, 0.5, 0.3476], ["H", 0.0, 0.8333, 0.3476], ["H", 0.0, 0.3333, 0.3476], ["Si", 0.9921, 0.4984, 0.9995], ["Si", 0.1648, 0.8294, 0.9991], ["Si", 0.9872, 0.987, 0.9939], ["Si", 0.1612, 0.32, 0.9964], ["Si", 0.3169, 0.6583, 0.9989], ["Si", 0.3276, 0.1565, 0.0014], ["Si", 0.4896, 0.4904, 0.0011], ["Si", 0.6575, 0.8163, 0.998], ["Si", 0.4959, 0.9933, 0.0069], ["Si", 0.6594, 0.3261, 0.005], ["Si", 0.8203, 0.6526, 0.9975], ["Si", 0.8194, 0.1537, 0.9975], ["C", 0.1587, 0.6623, 0.0148], ["C", 0.3286, 0.9931, 0.0152], ["C", 0.1577, 0.1552, 0.0123], ["C", 0.3234, 0.4929, 0.0131], ["C", 0.4923, 0.8235, 0.0123], ["C", 0.4906, 0.3261, 0.0155], ["C", 0.6587, 0.6559, 0.0142], ["C", 0.8249, 0.9899, 0.012], ["C", 0.661, 0.1584, 0.0163], ["C", 0.8277, 0.4954, 0.0156], ["C", 0.9927, 0.8247, 0.0107], ["C", 0.9935, 0.3259, 0.0101], ["Si", 0.1647, 0.6656, 0.056], ["Si", 0.3321, 0.999, 0.0571], ["Si", 0.1639, 0.1645, 0.0548], ["Si", 0.3306, 0.4983, 0.0553], ["Si", 0.4992, 0.8315, 0.056], ["Si", 0.498, 0.333, 0.0567], ["Si", 0.6662, 0.6651, 0.0558], ["Si", 0.8327, 0.9982, 0.0544], ["Si", 0.6665, 0.1651, 0.0575], ["Si", 0.8335, 0.501, 0.0565], ["Si", 0.9979, 0.8313, 0.0542], ["Si", 0.9995, 0.3317, 0.0543], ["C", 0.1667, 0.5, 0.0699], ["C", 0.3333, 0.8333, 0.0699], ["C", 0.1667, 1.0, 0.0699], ["C", 0.3333, 0.3333, 0.0699], ["C", 0.5, 0.6667, 0.0699], ["C", 0.5, 0.1667, 0.0699], ["C", 0.6667, 0.5, 0.0699], ["C", 0.8333, 0.8333, 0.0699], ["C", 0.6667, 1.0, 0.0699], ["C", 0.8333, 0.3333, 0.0699], ["C", 0.0, 0.6667, 0.0699], ["C", 0.0, 0.1667, 0.0699], ["Si", 0.1667, 0.5, 0.112], ["Si", 0.3333, 0.8333, 0.112], ["Si", 0.1667, 1.0, 0.112], ["Si", 0.3333, 0.3333, 0.112], ["Si", 0.5, 0.6667, 0.112], ["Si", 0.5, 0.1667, 0.112], ["Si", 0.6667, 0.5, 0.112], ["Si", 0.8333, 0.8333, 0.112], ["Si", 0.6667, 1.0, 0.112], ["Si", 0.8333, 0.3333, 0.112], ["Si", 0.0, 0.6667, 0.112], ["Si", 0.0, 0.1667, 0.112], ["C", 0.1667, 0.6667, 0.126], ["C", 0.3333, 0.0, 0.126], ["C", 0.1667, 0.1667, 0.126], ["C", 0.3333, 0.5, 0.126], ["C", 0.5, 0.8333, 0.126], ["C", 0.5, 0.3333, 0.126], ["C", 0.6667, 0.6667, 0.126], ["C", 0.8333, 0.0, 0.126], ["C", 0.6667, 0.1667, 0.126], ["C", 0.8333, 0.5, 0.126], ["C", 0.0, 0.8333, 0.126], ["C", 0.0, 0.3333, 0.126], ["Si", 0.1667, 0.6667, 0.168], ["Si", 0.3333, 0.0, 0.168], ["Si", 0.1667, 0.1667, 0.168], ["Si", 0.3333, 0.5, 0.168], ["Si", 0.5, 0.8333, 0.168], ["Si", 0.5, 0.3333, 0.168], ["Si", 0.6667, 0.6667, 0.168], ["Si", 0.8333, 0.0, 0.168], ["Si", 0.6667, 0.1667, 0.168], ["Si", 0.8333, 0.5, 0.168], ["Si", 0.0, 0.8333, 0.168], ["Si", 0.0, 0.3333, 0.168], ["C", 1.0, 0.5, 0.1818], ["C", 0.1667, 0.8333, 0.1818], ["C", 0.0, 0.0, 0.1818], ["C", 0.1667, 0.3333, 0.1818], ["C", 0.3333, 0.6667, 0.1818], ["C", 0.3333, 0.1667, 0.1818], ["C", 0.5, 0.5, 0.1818], ["C", 0.6667, 0.8333, 0.1818], ["C", 0.5, 1.0, 0.1818], ["C", 0.6667, 0.3333, 0.1818], ["C", 0.8333, 0.6667, 0.1818], ["C", 0.8333, 0.1667, 0.1818], ["Si", 1.0, 0.5, 0.2239], ["Si", 0.1667, 0.8333, 0.2239], ["Si", 0.0, 0.0, 0.2239], ["Si", 0.1667, 0.3333, 0.2239], ["Si", 0.3333, 0.6667, 0.2239], ["Si", 0.3333, 0.1667, 0.2239], ["Si", 0.5, 0.5, 0.2239], ["Si", 0.6667, 0.8333, 0.2239], ["Si", 0.5, 1.0, 0.2239], ["Si", 0.6667, 0.3333, 0.2239], ["Si", 0.8333, 0.6667, 0.2239], ["Si", 0.8333, 0.1667, 0.2239], ["C", 0.1667, 0.6667, 0.238], ["C", 0.3333, 0.0, 0.238], ["C", 0.1667, 0.1667, 0.238], ["C", 0.3333, 0.5, 0.238], ["C", 0.5, 0.8333, 0.238], ["C", 0.5, 0.3333, 0.238], ["C", 0.6667, 0.6667, 0.238], ["C", 0.8333, 0.0, 0.238], ["C", 0.6667, 0.1667, 0.238], ["C", 0.8333, 0.5, 0.238], ["C", 0.0, 0.8333, 0.238], ["C", 0.0, 0.3333, 0.238], ["H", 0.1667, 0.6667, 0.2618], ["H", 0.3333, 0.0, 0.2618], ["H", 0.1667, 0.1667, 0.2618], ["H", 0.3333, 0.5, 0.2618], ["H", 0.5, 0.8333, 0.2618], ["H", 0.5, 0.3333, 0.2618], ["H", 0.6667, 0.6667, 0.2618], ["H", 0.8333, 0.0, 0.2618], ["H", 0.6667, 0.1667, 0.2618], ["H", 0.8333, 0.5, 0.2618], ["H", 0.0, 0.8333, 0.2618], ["H", 0.0, 0.3333, 0.2618], ["N", 0.8384, 0.3351, 0.706], ["Al", 0.2424, 0.134, 0.888], ["Al", 0.9149, 0.89, 0.7784], ["Si", 0.0202, 0.6625, 0.7796], ["N", 0.583, 0.6043, 0.9076], ["N", 0.2075, 0.3858, 0.7548], ["N", 0.6909, 0.8303, 0.6483], ["N", 0.0619, 0.1132, 0.8982], ["N", 0.7174, 0.1652, 0.8712], ["N", 0.9619, 0.9761, 0.9563], ["N", 0.6583, 0.001, 0.7345], ["N", 0.4064, 0.4232, 0.8544], ["N", 0.2419, 0.0998, 0.8475], ["Si", 0.3517, 0.3476, 0.6636], ["Si", 0.9679, 0.6728, 0.8838], ["N", 0.0733, 0.9612, 0.8021], ["Al", 0.3752, 0.4187, 0.7773], ["N", 0.7375, 0.9529, 0.9039], ["N", 0.2759, 0.4739, 0.9061], ["Al", 0.1837, 0.5183, 0.6651], ["Al", 0.1435, 0.5109, 0.8869], ["N", 0.6955, 0.3635, 0.762], ["Si", 0.5029, 0.8394, 0.7236], ["Al", 0.162, 0.9108, 0.8289], ["N", 0.8842, 0.0366, 0.8414], ["Al", 0.071, 0.1014, 0.8286], ["Al", 0.6786, 0.5141, 0.6642], ["N", 0.1851, 0.7734, 0.7993], ["Si", 0.3543, 0.298, 0.9466], ["N", 0.1721, 0.5122, 0.7052], ["Si", 0.5077, 0.1813, 0.6645], ["Al", 0.1757, 0.8418, 0.7077], ["N", 0.0353, 0.0794, 0.7579], ["Al", 0.5251, 0.5434, 0.7169], ["Si", 0.3288, 0.0063, 0.9414], ["N", 0.4097, 0.7511, 0.7573], ["Al", 0.7156, 0.0297, 0.7756], ["Al", 0.0371, 0.0272, 0.7188], ["N", 0.6908, 0.5273, 0.7047], ["N", 0.8625, 0.4944, 0.8691], ["Al", 0.839, 0.3313, 0.6647], ["N", 0.3492, 0.6812, 0.6487], ["N", 0.7306, 0.8646, 0.7882], ["N", 0.985, 0.5351, 0.9618], ["Al", 0.6756, 0.3505, 0.7201], ["N", 0.0478, 0.5515, 0.7553], ["Al", 0.888, 0.1079, 0.8794], ["N", 0.9924, 0.0134, 0.6481], ["Al", 0.5872, 0.0006, 0.8969], ["N", 0.4736, 0.4799, 0.9613], ["Si", 0.8045, 0.4654, 0.9491], ["N", 0.9816, 0.3206, 0.8947], ["Al", 0.5194, 0.6924, 0.6648], ["N", 0.8442, 0.6845, 0.6482], ["N", 0.5217, 0.1988, 0.7014], ["Si", 0.8293, 0.3345, 0.8874], ["N", 0.2828, 0.6447, 0.9612], ["Al", 0.4045, 0.2635, 0.8318], ["N", 0.3595, 0.3813, 0.6996], ["Al", 0.0958, 0.6242, 0.8314], ["N", 0.7745, 0.1243, 0.9604], ["N", 0.6433, 0.7639, 0.8499], ["Al", 0.5497, 0.5864, 0.8328], ["N", 0.4439, 0.9566, 0.8679], ["Al", 0.7582, 0.4511, 0.8326], ["Al", 0.1064, 0.2823, 0.9173], ["Si", 0.8499, 0.8537, 0.6643], ["N", 0.6676, 0.5336, 0.8149], ["N", 0.8937, 0.7082, 0.7621], ["Al", 0.2586, 0.4512, 0.8299], ["Si", 0.6336, 0.6279, 0.9445], ["N", 0.5001, 0.0298, 0.6483], ["Al", 0.7003, 0.5413, 0.7756], ["N", 0.0088, 0.6736, 0.7019], ["N", 0.9269, 0.5209, 0.8065], ["N", 0.5058, 0.5086, 0.6484], ["N", 0.7756, 0.6079, 0.959], ["Al", 0.8595, 0.6945, 0.7192], ["N", 0.1268, 0.6668, 0.907], ["Al", 0.3234, 0.5193, 0.9451], ["Si", 0.0623, 0.2407, 0.7747], ["Al", 0.8783, 0.3876, 0.7749], ["N", 0.1868, 0.5467, 0.8488], ["N", 0.8975, 0.7723, 0.898], ["N", 0.3403, 0.1491, 0.9633], ["Al", 0.2189, 0.0714, 0.7711], ["N", 0.4103, 0.0422, 0.7675], ["Si", 0.5781, 0.0884, 0.8441], ["Al", 0.5304, 0.2244, 0.7849], ["N", 0.5074, 0.0439, 0.9336], ["Al", 0.8341, 0.1673, 0.7238], ["N", 0.8665, 0.1897, 0.6481], ["N", 0.6486, 0.784, 0.9604], ["Al", 0.4022, 0.0539, 0.7264], ["N", 0.5497, 0.5535, 0.7567], ["N", 0.2001, 0.003, 0.7261], ["N", 0.4099, 0.5674, 0.8043], ["Al", 0.2573, 0.8551, 0.8836], ["N", 0.2053, 0.8451, 0.9613], ["N", 0.196, 0.3196, 0.9572], ["Al", 0.3581, 0.8574, 0.6641], ["N", 0.6733, 0.34, 0.6491], ["N", 0.7567, 0.3414, 0.9204], ["N", 0.3717, 0.2529, 0.7886], ["Al", 0.232, 0.572, 0.7476], ["Al", 0.7216, 0.7761, 0.887], ["N", 0.8869, 0.8608, 0.7009], ["N", 0.365, 0.2032, 0.649], ["Al", 0.0091, 0.676, 0.6615], ["Al", 0.0049, 0.5097, 0.7155], ["N", 0.0984, 0.7684, 0.8566], ["Si", 0.4231, 0.4586, 0.8925], ["N", 0.366, 0.8739, 0.7058], ["N", 0.6064, 0.9919, 0.8135], ["N", 0.0131, 0.1801, 0.701], ["Al", 0.5384, 0.6999, 0.7776], ["N", 0.5758, 0.2385, 0.8275], ["Si", 0.1472, 0.672, 0.946], ["N", 0.1804, 0.8315, 0.6502], ["N", 0.18, 0.3348, 0.6492], ["N", 0.3813, 0.2962, 0.9099], ["Al", 0.0239, 0.941, 0.9195], ["Al", 0.1875, 0.3494, 0.7145], ["Si", 0.0049, 0.1713, 0.6627], ["Si", 0.6692, 0.1926, 0.9453], ["N", 0.1294, 0.2776, 0.8099], ["N", 0.2253, 0.9769, 0.9101], ["N", 0.6724, 0.3197, 0.9687], ["N", 0.8875, 0.2209, 0.7664], ["Al", 0.7849, 0.9659, 0.9441], ["Al", 0.3782, 0.872, 0.7845], ["N", 0.0071, 0.5042, 0.6488], ["Si", 0.7207, 0.9095, 0.8273], ["N", 0.5204, 0.7095, 0.7044]]}, "definitions": "The barrier for holes is the channel's valence edge less the insulator's, and that for electrons is the insulator's conduction edge less the channel's. By our own rule, the glass's valence edge passes over one filled level for every 20 anions, which in oxides usually puts it 0.2 to 0.7 eV under the highest, and with nitrogen can put it further. Its conduction edge passes over up to as many empty levels that are spread over fewer than ten atoms.", "run_times": ["r²SCAN and HSE06 on the channel's crystal (8 atoms): 8 s on 16 vCPUs (Intel Xeon).", "melt, quench and vibrations of the glass with PET-MAD, 6 runs (147 atoms): 3,031 to 4,917 s each on 4 vCPUs (AMD EPYC, Intel Xeon).", "r²SCAN relaxation of the glass in the DFT code, 6 runs (147 atoms): 111 to 225 s each on 16 vCPUs (AMD EPYC, Intel Xeon).", "levels of the glass in the DFT code, once with HSE06 and twice with dielectric-dependent PBE0, 6 runs (147 atoms): 266 to 1,274 s each on 16 vCPUs (Intel Xeon).", "melt and quench of the insulator on the channel with PET-MAD, 10 runs (302 atoms): 740 to 1,794 s each on 16 vCPUs (AMD EPYC, Intel Xeon).", "r²SCAN relaxation of the stack in the DFT code, 10 runs (398 atoms): 158 to 605 s each on 16 vCPUs (AMD EPYC, Intel Xeon)."]}